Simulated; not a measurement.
{"film": "amorphous In–Ga oxide (In:Ga = 1:1)", "defect": "an oxygen vacancy", "method": "Plane-wave PAW DFT in VASP 6.6.1, with the potentials In_d, Ga_d_GW, Zn, O and H, at 450 eV, in a periodic amorphous cell of about 72 metal atoms, made self-consistent at the one k-point (¼, ¼, ¼). Each run begins with a rough one in PBEsol, which in a charged cell gives a BRMIX warning, as it starts from neutral atoms. Every run is a single point at a structure that r²SCAN relaxed in our DFT code, in a cell that a learned potential had quenched. A defect's structure is a minimum from a search about one site. It needn't be the lowest there, nor its charge the stable one. The cell has one defect for about 100 O, and a uniform background cancels any charge. Its O are matched to the perfect film's by the least movement, which also names any vacant site, and a distance from the defect is from the nearest of that site and its H. r²SCAN and LAK are meta-GGAs, and HSE06 is a screened hybrid. A quadrupole coupling, as NMR sees it, is C_Q = eQV_zz/h, where V_zz is the largest principal value in size of the electric field gradient at the nucleus, with the atoms at rest and no spin. η is that tensor's asymmetry, from 0 to 1, and near 1 the sign of C_Q means little. Q is 2.85783 for ²H, −25.58 for ¹⁷O, 772 for ¹¹⁵In, 107 for ⁷¹Ga and 122 for ⁶⁷Zn, in mb (Pyykkö, Mol. Phys. 116, 1328, 2018), the last good to 8%. The cores are frozen, so their polarisation is left out. The atoms described are any H, any hydroxyl's O, the nearest metal to any H on metal and, where electrons are trapped, the nearby metal or pair of metals whose spheres gain most s electrons in r²SCAN. Beside an H, those must also match the metals that hold the electrons in our DFT code. If that leaves no O or no metal, the most changed one is added, which is that within 4 Å whose 1s level the defect moves most, up or down. In, Ga and Zn count as bonded to O within 2.65, 2.35 and 2.5 Å, and to H within 2.45, 2.2 and 2.25, and H to O within 1.3.", "film's_making": "The film is modelled by 8 cubic, periodic and stoichiometric cells of 180 atoms, with no surface and no hydrogen of their own. A learned potential cooled each from a melt, at 10 K/ps from 1,900 to 700 K, at no pressure. r²SCAN relaxed the cells to zero pressure, though a cube keeps a shear stress of about 1 GPa, and aged them: it put a vacancy (neutral, and +2) or a proton at each O, or a hydride beside each metal atom, relaxed, undid that and relaxed again, and kept any form that was over 0.04 eV lower with no O–O or metal–metal bond. A wider search can still find lower ones. A sputtered or ALD film isn't made so, and its structure may differ.", "known_errors": "Against PySCF's r²SCAN with all electrons in 11 small molecules, the gradients at In, Ga and Zn were on average 10 to 12% too small with the usual potentials, and 2 to 4% with semicore ones, which free the next s and p shells. With either they were about 4% too small at O, and 3% too large at H. In four cells of amorphous InGaZnO₄, semicore potentials raised In's by 10%, Ga's by 9% and Zn's by 4%. No value here is corrected for that. In five defects' cells with the usual potentials, a cutoff of 600 eV or four k-points moved an element's in r²SCAN by under 1% on average. No larger cell was tried, and no second code has repeated a film.", "lab_check": "Against seven measured couplings of Zn, Ga and O in crystalline oxides and hydroxides, r²SCAN's median miss was 20%, which misses our bar of 15%, LAK's 20% and HSE06's 18%. r²SCAN's were 20 to 26% too small at three Ga, 43% at the one Zn, and up to 17% too large at three O. With semicore potentials, which we tried afterwards, its median miss was 18%. We found none at In or H, or in a film.", "series": "Quadrupole couplings: oxygen vacancies in amorphous In–Ga oxide (In:Ga = 1:1)", "cell": {"name": "cell 7, site 116", "atoms_with_no_defect": "In36 Ga36 O108", "side_Å": 13.26, "film's_density_g/cm³": 6.02}, "charge": "0", "metals_about_the_vacant_site_in_the_perfect_film": "Ga3", "atoms_within_4_Å_of_the_defect_or_described_below,_by_their_numbers_in_this_cell,_xyz_in_Å": "the vacant site: 0.00 0.00 0.00; Ga 68: -0.89 1.12 -0.53; Ga 60: 0.03 -0.11 1.64; O 151: 2.29 -0.18 0.62; Ga 41: 1.98 -0.41 -1.27; O 141: 0.72 -1.84 -1.48; O 106: -1.85 0.34 -1.96; O 90: -0.11 2.70 -1.21; O 149: -2.33 1.80 0.60; O 124: 0.82 -1.67 2.39; O 161: -1.64 -0.49 2.52; O 133: 0.39 1.45 2.71; O 167: 1.32 0.33 -2.87; In 15: -2.26 -1.72 -1.80; Ga 39: -3.00 0.44 1.60; O 95: 2.04 2.68 0.82; O 136: -3.27 -1.08 0.51; Ga 55: 2.52 -1.86 1.64; In 26: 0.17 -3.58 -0.39; Ga 63: 3.24 1.35 1.24; Ga 50: 0.69 3.19 2.02; O 107: 3.08 1.72 -1.78; In 4: 0.50 -1.40 -3.67", "nuclei": [{"nucleus": "¹⁷O of atom 151", "is": "the most changed O within 4 Å", "neighbours_(and_how_many_O_each_metal_has)": "Ga at 1.90 Å (4 O), Ga at 1.93 Å (4 O), Ga at 1.98 Å (5 O)", "from_the_defect_Å": 2.38, "in_the_perfect_film": "Ga at 1.87 Å (4 O), Ga at 1.92 Å (5 O), Ga at 2.01 Å (5 O)", "moved_from_there_Å": 0.23, "in_the_perfect_film_in_r²SCAN": {"C_Q_MHz": 5.05, "η": 0.3}, "C_Q_MHz": {"r²SCAN": 4.77, "LAK": 4.66, "HSE06": 4.95}, "η": {"r²SCAN": 0.46, "LAK": 0.47, "HSE06": 0.44}}, {"nucleus": "⁷¹Ga of atom 68", "is": "a metal with a share of the trapped electrons", "neighbours": "O at 1.89, 1.89 and 1.96 Å; nearest metal Ga at 2.66 Å", "from_the_defect_Å": 1.53, "in_the_perfect_film": "O at 1.83, 1.83, 1.85 and 1.92 Å; nearest metal Ga at 3.18 Å", "moved_from_there_Å": 0.38, "s_electrons_gained_in_r²SCAN": 0.09, "in_the_perfect_film_in_r²SCAN": {"C_Q_MHz": 16.0, "η": 0.67}, "C_Q_MHz": {"r²SCAN": 14.5, "LAK": -16.1, "HSE06": -15.4}, "η": {"r²SCAN": 1.0, "LAK": 0.92, "HSE06": 1.0}}, {"nucleus": "⁷¹Ga of atom 60", "is": "a metal with a share of the trapped electrons", "neighbours": "O at 1.90, 1.93 and 1.93 Å; nearest metal Ga at 2.66 Å", "from_the_defect_Å": 1.64, "in_the_perfect_film": "O at 1.85, 1.88, 1.89 and 1.89 Å; nearest metal Ga at 2.96 Å", "moved_from_there_Å": 0.29, "s_electrons_gained_in_r²SCAN": 0.08, "in_the_perfect_film_in_r²SCAN": {"C_Q_MHz": -10.4, "η": 0.85}, "C_Q_MHz": {"r²SCAN": -16.3, "LAK": -17.8, "HSE06": -17.5}, "η": {"r²SCAN": 0.52, "LAK": 0.51, "HSE06": 0.5}}], "other_atoms_within_4_Å": {"columns": "the atom (and its neighbours), its distance from the defect in Å, C_Q in MHz in the perfect film in r²SCAN, the same here in r²SCAN, LAK and HSE06, and η here in r²SCAN", "rows": ["Ga 41 (4 O, was 5 O) 2.39 11.4 18.3 18.4 18.9 0.49", "O 141 (In2Ga) 2.47 4.40 3.73 3.41 4.00 0.91", "O 106 (In2Ga) 2.72 6.15 5.99 5.57 6.26 0.07", "O 90 (InGa2) 2.97 5.36 5.40 5.01 5.62 0.72", "O 149 (InGa2) 3.01 5.61 5.48 5.13 5.72 0.23", "O 124 (Ga3) 3.03 5.18 5.23 4.93 5.45 0.60", "O 161 (In2Ga2) 3.05 3.01 2.99 2.80 3.06 0.44", "O 133 (Ga3) 3.10 6.31 6.08 5.71 6.28 0.13", "O 167 (InGa2) 3.18 4.19 4.07 3.77 4.23 0.20", "In 15 (5 O) 3.36 256 267 262 280 0.50", "Ga 39 (4 O) 3.43 12.6 14.6 14.8 15.2 0.68", "O 95 (InGa2) 3.46 5.69 5.55 5.21 5.74 0.66", "O 136 (In3Ga) 3.49 -2.26 -2.24 -2.21 -2.23 0.74", "Ga 55 (5 O) 3.54 -21.6 -27.8 -27.9 -28.7 0.51", "In 26 (5 O) 3.61 240 -297 -294 -314 0.75", "Ga 63 (4 O) 3.72 12.0 16.8 16.7 17.2 0.28", "Ga 50 (4 O) 3.83 12.6 13.5 13.6 13.9 0.67", "O 107 (In2Ga) 3.96 5.70 4.00 3.77 4.19 0.36", "In 4 (5 O) 3.96 130 193 190 203 0.93"]}, "run_times": ["r²SCAN ground state, with core levels and field gradients, in VASP, 2 runs (179 to 180 atoms): 663 to 847 s each on 16 vCPUs (AMD EPYC).", "LAK ground state, with core levels and field gradients, in VASP (179 atoms): 698 s on 16 vCPUs (AMD EPYC).", "HSE06 ground state, with core levels and field gradients, in VASP (179 atoms): 3,458 s on 16 vCPUs (AMD EPYC)."]}